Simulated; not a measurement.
{"material": "amorphous Al₆₀Si₂₃Ta₁₇ oxide", "family": "amorphous high-κ oxides", "design": {"base": "Al", "second": "Si", "second_percent": 23, "third": "Ta", "third_percent": 17, "fourth": null, "fourth_percent": 0, "nitrogen": 0}, "nominal_atomic_percent": {"Al": 21.54, "O": 64.09, "Si": 8.26, "Ta": 6.1}, "method": "One cell of this glass, which learned potentials quenched from the melt and DFT then relaxed. One cell's values scatter about the glass's. Springs kept the hot anions from pairing. So fast a quench leaves more disorder than a real glass has, and the composition may really crystallise or unmix. VASP then calculated the cells in r²SCAN+rVV10 at one k-point, without spin. A cell counts as relaxed if no force is over 0.15 eV/Å. A learned potential proposes how the ions follow a strain or a field, and directions in which it slides are pinned. That can leave one cell's modulus a fifth too high. The moduli are Voigt's averages, an upper bound. Neighbours are counted within 1.32 times the cation's usual distance to its three nearest anions, and their means are over the cations. The mean bond length averages each kind of bond's median. The formation energy is from the elements' crystals and molecules, whose runs had their own cutoff and k-meshes, with no correction. The electrons' responses are plain r²SCAN's. The spectrum is of independent electrons on a finer mesh, with the empty bands raised by HSE06's shift. Tauc's line is fitted where α is 30,000 to 200,000 per cm, and no gap is given where it ends well below the cells' lowest transitions. The index is at 633 nm, from ε∞ in a finite field, with that spectrum's dispersion.", "check_against_measurements": {"summary": "Against measurements on dense films and bulk glasses of oxides and oxynitrides, this method's mean error, and its root-mean-square error in a change, were: density 1% low and 5% (45 cases); Young's modulus 18% low and 21% (29 cases); index 1% high and 3% (34 cases); dielectric constant κ 3% low and 37% (76 cases); Tauc gap 13% low and 23% (31 cases, and 1 with no value). Over amorphous materials of all sorts, they were 1% high and 2% for 50 bond lengths, and 1% high and 13% for 53 coordination numbers. No formation energy or thermal conductivity was compared.", "properties": {"density": {"bar": "met", "least_change_taken_as_resolved": "12%"}, "Young's modulus": {"bar": "missed, with an error in a change of 21% (23% among films), against a bar of 11% and 64% for predicting no change", "least_change_taken_as_resolved": "26%"}, "refractive index": {"bar": "missed, with an error in a change of 4.1% among films, against a bar of 3.5% and 19% for predicting no change", "least_change_taken_as_resolved": "7%"}, "dielectric constant κ": {"bar": "missed, with an error in a change of 37% (45% among films), against a bar of 15% and 90% for predicting no change", "least_change_taken_as_resolved": "57%"}, "Tauc gap": {"bar": "missed, with an error in a change of 23%, against a bar of 9% and 39% for predicting no change", "least_change_taken_as_resolved": "26%"}, "mean bond length": {"bar": "missed, with an error in a change of 2.7% among films, against a bar of 2% and 22% for predicting no change", "least_change_taken_as_resolved": "4%"}, "mean coordination number": {"bar": "missed, with an error in a change of 13% (15% among films), against a bar of 10% and 69% for predicting no change", "least_change_taken_as_resolved": "17%"}}}, "atoms_in_the_cell": {"Al": 22, "O": 64, "Si": 8, "Ta": 6}, "density_g_per_cm3": 3.937, "youngs_modulus_gpa": 106.13, "mean_coordination": 4.528, "mean_bond_length_angstrom": 1.79, "formation_energy_ev_per_atom": -3.094, "bulk_modulus_gpa": 74.087, "shear_modulus_gpa": 42.074, "failures": [], "structure_from_the_learned_potential": {"cubic_cell_side_angstrom": 10.842, "positions_angstrom": {"Al": [[7.57, 9.13, 1.7], [10.353, 7.123, 3.075], [6.42, 3.367, 7.109], [7.221, 5.776, 8.835], [10.784, 8.054, 7.8], [1.794, 6.181, 9.811], [0.895, 3.002, 9.875], [8.844, 3.109, 8.186], [9.31, 3.317, 2.775], [5.464, 1.837, 4.668], [8.958, 0.774, 2.817], [2.79, 9.215, 0.111], [3.135, 7.153, 1.686], [3.243, 5.394, 3.754], [7.003, 0.706, 8.939], [7.437, 8.56, 8.72], [2.857, 7.018, 6.979], [0.794, 5.012, 1.52], [5.567, 7.445, 0.484], [6.347, 9.903, 6.207], [6.091, 7.22, 6.189], [8.098, 1.61, 5.57]], "O": [[5.565, 5.656, 9.391], [1.262, 1.732, 6.149], [4.865, 3.814, 7.699], [6.624, 8.204, 10.189], [2.512, 2.355, 9.718], [10.701, 0.575, 2.818], [8.36, 6.029, 10.16], [8.292, 10.032, 3.077], [7.077, 7.15, 7.694], [0.047, 3.697, 2.257], [6.484, 6.114, 4.866], [10.006, 8.303, 6.229], [3.841, 1.739, 5.299], [1.184, 4.671, 10.629], [6.502, 0.575, 5.448], [9.204, 8.357, 8.902], [1.01, 6.596, 6.948], [0.278, 6.967, 9.329], [2.254, 10.662, 4.427], [10.528, 6.492, 1.392], [0.26, 6.224, 4.297], [8.715, 3.175, 9.913], [4.64, 3.309, 0.522], [9.027, 10.837, 5.54], [2.556, 5.412, 5.348], [10.759, 1.81, 10.655], [6.698, 7.541, 1.929], [2.382, 8.448, 2.841], [8.325, 0.617, 10.069], [8.739, 2.095, 3.956], [7.712, 4.466, 7.758], [7.397, 8.605, 5.596], [4.002, 0.592, 1.218], [1.581, 10.069, 1.09], [6.476, 4.816, 1.954], [2.979, 10.745, 6.997], [4.208, 4.167, 3.02], [4.613, 6.348, 6.933], [3.001, 10.355, 9.628], [6.836, 10.045, 7.947], [2.546, 8.13, 5.611], [5.062, 8.73, 5.834], [4.186, 6.944, 3.582], [2.94, 5.604, 8.589], [4.473, 5.998, 0.995], [0.096, 3.194, 8.263], [0.876, 9.5, 8.099], [4.73, 10.011, 3.387], [6.405, 10.369, 1.318], [8.68, 7.419, 3.562], [0.318, 4.201, 5.86], [9.03, 8.669, 0.811], [4.212, 8.5, 0.915], [5.703, 1.552, 2.973], [8.73, 2.002, 1.502], [9.442, 2.441, 6.566], [3.109, 8.246, 8.215], [6.622, 2.98, 5.435], [2.171, 5.749, 2.353], [8.648, 4.835, 3.292], [5.418, 1.201, 9.487], [7.377, 1.967, 7.757], [10.712, 8.836, 3.497], [2.185, 7.438, 0.144]], "Si": [[9.154, 1.854, 10.74], [4.932, 4.501, 1.613], [0.198, 2.827, 6.652], [5.271, 0.191, 2.235], [2.464, 9.735, 8.189], [2.592, 0.848, 5.735], [0.952, 5.656, 5.592], [4.504, 5.287, 8.226]], "Ta": [[9.608, 7.302, 10.555], [1.152, 10.122, 2.876], [7.283, 6.059, 3.217], [9.076, 9.121, 4.883], [4.026, 1.713, 10.543], [3.701, 8.639, 4.292]]}}, "structure_relaxed_by_dft": {"cubic_cell_side_angstrom": 10.729, "positions_angstrom": {"Al": [[7.382, 9.012, 1.402], [10.176, 6.964, 3.057], [6.351, 3.411, 7.052], [7.242, 5.777, 8.774], [10.681, 8.027, 7.714], [1.755, 6.081, 9.766], [0.862, 2.94, 9.758], [8.78, 3.103, 8.081], [9.19, 3.264, 2.684], [5.318, 1.968, 4.565], [8.75, 0.726, 2.791], [2.796, 9.059, 0.14], [3.187, 7.003, 1.704], [3.252, 5.313, 3.791], [6.904, 0.738, 8.806], [7.419, 8.581, 8.668], [2.859, 6.964, 6.908], [0.81, 4.888, 1.554], [5.55, 7.15, 0.303], [6.243, 9.858, 6.099], [6.082, 7.182, 6.141], [7.926, 1.656, 5.489]], "O": [[5.564, 5.881, 9.459], [1.162, 1.603, 6.067], [4.927, 3.867, 7.89], [6.737, 8.274, 10.242], [2.465, 2.316, 9.501], [10.507, 0.531, 2.834], [8.319, 5.965, 10.123], [8.082, 9.859, 2.952], [7.038, 7.151, 7.679], [0.09, 3.534, 2.247], [6.424, 6.03, 4.848], [9.916, 8.294, 6.14], [3.702, 1.838, 5.201], [1.158, 4.566, 10.537], [6.317, 0.668, 5.376], [9.163, 8.331, 8.812], [0.994, 6.562, 6.926], [0.302, 6.916, 9.242], [2.258, 10.512, 4.34], [10.447, 6.371, 1.389], [0.296, 6.162, 4.275], [8.601, 3.11, 9.803], [4.477, 3.106, 0.591], [8.833, 0.05, 5.388], [2.606, 5.437, 5.406], [10.654, 1.706, 10.512], [6.656, 7.33, 1.811], [2.421, 8.394, 2.733], [8.231, 0.537, 9.905], [8.52, 2.115, 3.863], [7.668, 4.484, 7.682], [7.291, 8.539, 5.534], [3.808, 0.472, 1.268], [1.42, 9.868, 0.948], [6.422, 4.561, 1.997], [3.025, 10.676, 6.915], [4.184, 4.015, 3.142], [4.633, 6.319, 6.945], [3.037, 10.295, 9.574], [6.738, 9.979, 7.833], [2.485, 8.091, 5.57], [4.979, 8.644, 5.802], [4.155, 6.868, 3.535], [2.933, 5.586, 8.573], [4.431, 5.767, 1.042], [0.039, 3.155, 8.161], [0.91, 9.459, 8.044], [4.791, 9.885, 3.376], [6.289, 10.364, 1.197], [8.541, 7.325, 3.586], [0.426, 4.133, 5.785], [9.048, 8.661, 0.836], [4.262, 8.282, 0.802], [5.584, 1.604, 2.892], [8.611, 1.936, 1.451], [9.303, 2.479, 6.417], [3.149, 8.198, 8.158], [6.471, 3.078, 5.368], [2.179, 5.619, 2.389], [8.686, 4.877, 3.111], [5.335, 1.217, 9.348], [7.3, 1.988, 7.625], [10.593, 8.69, 3.399], [2.17, 7.304, 0.202]], "Si": [[9.05, 1.768, 10.598], [4.859, 4.267, 1.676], [0.175, 2.769, 6.545], [5.186, 0.212, 2.197], [2.494, 9.679, 8.108], [2.544, 0.836, 5.634], [0.974, 5.623, 5.58], [4.505, 5.354, 8.285]], "Ta": [[9.57, 7.271, 10.486], [1.101, 9.997, 2.755], [7.168, 5.95, 3.158], [8.953, 9.04, 4.76], [3.874, 1.523, 10.384], [3.654, 8.591, 4.252]]}}, "run_times": ["melt and quench on the learned potential PET-MAD-S 1.6 (with VASP's single points, to correct its pressure), 6 runs (100 to 103 atoms): 4,440 to 6,679 s each on 4 vCPUs (AMD EPYC).", "r²SCAN+rVV10 relaxation in VASP, 6 runs (100 to 103 atoms): 294 to 1,005 s each on 16 vCPUs (AMD EPYC, Intel Xeon).", "r²SCAN response to a field in VASP, 4 runs (100 to 103 atoms): 1,293 to 1,654 s each on 16 vCPUs (AMD EPYC, Intel Xeon).", "r²SCAN+rVV10 force constants in VASP, 4 runs (100 to 103 atoms): 439 to 705 s each on 16 vCPUs (AMD EPYC, Intel Xeon).", "r²SCAN+rVV10 elastic constants in VASP, 6 runs (100 to 103 atoms): 569 to 1,002 s each on 16 vCPUs (AMD EPYC, Intel Xeon).", "HSE06 levels in VASP, 4 runs (100 to 103 atoms): 110 to 322 s each on 16 vCPUs (AMD EPYC).", "r²SCAN optical spectrum in VASP, 4 runs (100 to 103 atoms): 370 to 783 s each on 16 vCPUs (AMD EPYC, Intel Xeon)."]}